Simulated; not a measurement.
{"formula": "LiGa(SeO3)2", "space_group": "I-42d", "property": "piezoelectric response", "method": {"name": "r²SCAN, from the Berry phases and stresses of strained cells, the Born charges and the vibrations at Γ, at 0 K", "program": "dft", "known_error": "In our tests of r²SCAN on three crystals like wurtzite, d₃₃ was 2 to 20% from the measured one, and a soft crystal's coefficients, or those whose electrons' and atoms' parts largely cancel, can be much further off."}, "notes": ["The coefficients are the independent ones of one domain, in Voigt's notation, with x along a and y in the plane of a and b. e is for a held strain, and d for a free crystal. Both change sign in the inverted crystal.", "The remaining notes are on the crystal's structure and ground state.", "The gap in r²SCAN is typically 20 to 30% too narrow, by our tests."], "values": {"largest_longitudinal_e_C_per_m2": 0.14, "largest_longitudinal_d_pC_per_N": 3.0, "largest_shear_d_pC_per_N": 9.5, "size_of_hydrostatic_d_pC_per_N": 0.0, "largest_longitudinal_g_mV_m_per_N": 46.4, "largest_thickness_coupling_k2_percent": 0.4, "largest_shear_thickness_coupling_k2_percent": 3.2, "largest_clamped_film_e31f_C_per_m2": 0.25, "largest_harvesting_figure_GPa": 1.0, "e_C_per_m2": {"e14": -0.21, "e36": 0.04}, "d_pC_per_N": {"d14": -9.5, "d36": 3.4}, "elastic_constants_GPa": {"C11": 125, "C12": 26.2, "C13": 19.5, "C33": 93.8, "C44": 21.8, "C66": 12.0}}, "structure": {"cell": {"a": 10.565, "c": 9.878}, "sites": [["Li", "8d", 0.0645, 0.25, 0.125], ["Ga", "8d", 0.788, 0.25, 0.125], ["Se", "16e", 0.0536, 0.7254, 0.841], ["O", "16e", 0.0726, 0.7061, 0.253], ["O", "16e", 0.0825, 0.2046, 0.7906], ["O", "16e", 0.1596, 0.6827, 0.4978]], "relaxed_in": "r²SCAN", "starting_structure": "a measured one from the Crystallography Open Database"}, "ground_state": {"method": "r²SCAN", "program": "dft", "energy_above_hull_meV_per_atom": 0, "magnetic_order": "none"}, "notes_on_the_results": {"notes": ["The longitudinal e is largest in size along (x, y, z) = (0.58, 0.58, 0.58), at −0.14 C/m². Of that, +0.06 comes from the electrons with the atoms held, and −0.20 from the atoms' shifts.", "A plate's most nearly longitudinal thickness vibration has a coupling k² of up to 0.4%, with the plate's normal along (x, y, z) = (0.56, 0.56, 0.61). Along it, the static permittivity with the cell held is 7.2, and the stiffness against stretching is 77 GPa. A shear thickness vibration's k² is up to 3.2%, with the normal along the lattice's [110]. Its motion is along (x, y, z) = (0.00, 0.00, 1.00), with an e of 0.21 C/m² in size and a stiffness at zero field of 21.8 GPa. The static permittivity along that normal is 6.6.", "In a film that its substrate holds in the plane, the transverse coefficient e₃₁,f, which is the charge on its faces for a stretch in the plane, is up to 0.25 C/m² in size, with the film's normal along (x, y, z) = (0.35, 0.83, 0.43). With that normal, e₃₁,f is +0.25 C/m² for a stretch along (x, y, z) = (−0.64, −0.12, 0.76), against −0.03 for one across that. Of the +0.25, −0.04 comes from the electrons with the atoms held, and +0.29 from the atoms' shifts. The harvesting figure e₃₁,f²/ε is up to 1.0 GPa, with the normal along (x, y, z) = (0.33, 0.85, 0.40), where the film's relative permittivity is 6.9.", "In size, the largest longitudinal d is 3.0 pC/N, along (x, y, z) = (0.58, 0.58, 0.58). The largest voltage coefficient g of a plate with electrodes on its faces, which is d over the free crystal's permittivity, both along its normal, is 46.4 mV m/N, along (x, y, z) = (0.59, 0.59, 0.56). The largest shear coefficient of any cut is 9.5 pC/N in size, with the field along a, and the shear in the plane normal to the field. The crystal isn't polar, so an equal pressure on all sides gives no polarisation."]}, "run_times": {"this_property": ["r²SCAN DFPT Γ-point phonons, permittivity and Born charges with their ground state (40 atoms, 3×3×3 k-mesh, further k-points of its own for the field's response): 4.3 min on 16 vCPUs (Intel Xeon).", "r²SCAN single point with Berry-phase polarisation, 3 runs (40 atoms, 3×3×3 k-mesh): 46 to 95 s each on 4 vCPUs (Intel Xeon), summing to 3.9 min.", "r²SCAN single point with Berry-phase polarisation, 2 runs (40 atoms, 3×3×3 k-mesh): 20 to 23 s each on 16 vCPUs (Intel Xeon).", "Together these used 96 vCPU-minutes."]}}